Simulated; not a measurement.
{"title": "Cl* → Cl(g), at a surface Si atom on otherwise H-covered 4H-SiC(0001)", "sort": "desorption of a radical", "process": "epitaxy on 4H-SiC from the vapour, or its doping, pretreatment or contamination", "equation": "Cl* → Cl(g)", "surface": "H-covered 4H-SiC(0001): the face that ends in Si. Each dangling bond bears H, except at the reacting site. The site is two neighbouring top atoms (Si and Si), of which the first bears Cl and the second H. The step takes place at the first of those two atoms. In the equation, * marks a group on the surface.", "series": [{"series": "desorption of a radical, as the reaction changes (crystal: 4H-SiC; face: (0001); cover of the other sites: H; other atom's group: H; at a surface Si atom)", "what_changes": "the reaction", "here": "Cl* → Cl(g)"}, {"series": "desorption of a radical, as the crystal changes (reaction: Cl* → Cl(g); face: (0001); cover of the other sites: H; other atom's group: H)", "what_changes": "the crystal", "here": "4H-SiC, at a surface Si atom"}, {"series": "desorption of a radical, as the face changes (reaction: Cl* → Cl(g); crystal: 4H-SiC; cover of the other sites: H; other atom's group: H)", "what_changes": "the face", "here": "(0001), at a surface Si atom"}], "method": {"slab": "The slab has 8 atomic layers, and was built at the bulk's r²SCAN+rVV10 lattice constants. Its lowest two layers are held, as is the underside's ending of H. The top's reconstruction and cover were chosen, and weren't tested against others. For this record DFT relaxed all but the 36 held atoms of the slab's 120 (Si₄₈C₄₈H₂₃Cl), in a periodic cell of 10.65 by 10.65 Å at 120° (0.98 nm²) that is 25 Å high.", "dft": "Plane-wave PAW DFT in our DFT code, with a cutoff of 510 eV (around which the plane waves fade out), a 2×2 mesh of k-points shifted from Γ by 0.5 and 0.5 of a step, Gaussian smearing of 0.02 eV and a dipole correction. Each gas is one molecule in a box, at the same cutoff. Structures were converged on r²SCAN+rVV10's own forces, to 0.03 eV/Å unless a doubt says otherwise, by our optimiser, in which a learned potential only chooses the next point. Each energy is then a single point with a search for lower electronic states, magnetic ones included. The values in HSE06-D3(BJ), rev-vdW-DF2, RPBE and ωB97M-V are such single points on r²SCAN+rVV10's structures, and not those methods' own minima or saddles. RPBE has no dispersion term, so can put a state that dispersion binds, as it does a large adsorbed molecule, far too high.", "search": "Where a state's sites or forms were searched, that was done with the potential PET-MAD (PET-MAD-S 1.6, learned from r²SCAN without spin), with D3(BJ) added. DFT relaxed the lowest few, and its lowest is given, passing over any that were seen to have split or swapped atoms. A lower form may exist."}, "known_errors": ["Too few measurements were found to check this sort of step. Against the measured barrier to methyl's desorption from GaAs(001), whose face and coverage needn't be ours, r²SCAN+rVV10 was 0.37 eV too low (19% of its size). On the same structures the error was 0.26 eV (13%) in HSE06-D3(BJ), 0.36 eV (18%) in rev-vdW-DF2, 0.74 eV (38%) in RPBE.", "On our structures, mostly of non-metals, VASP's single points repeated 133 of r²SCAN+rVV10's barriers to 0.008 eV on average (1% of their mean size), and 159 reaction energies to 0.012 eV (1%). A finer k-mesh moved such values by under 0.01 eV on average (under 1%), and by 0.17 eV at most.", "Energies are electronic ones, extrapolated to no smearing, with no zero-point, thermal or entropy terms and no spin–orbit coupling. They hold for this slab and coverage, and the slab's size wasn't varied for this case."], "values": [{"quantity": "desorption energy", "definition": "The energy that it takes to break the Si–Cl bond and carry the radical to the gas, with the surface relaxed before and after. No path between the two was calculated.", "eV": {"r²SCAN+rVV10": 4.87, "HSE06-D3(BJ)": 4.96, "rev-vdW-DF2": 4.8, "RPBE": 4.27, "ωB97M-V": 5.12}, "agreement": "The slab's 4 methods with dispersion agree on the sign, and span 0.32 eV, or 7% of r²SCAN+rVV10's value. RPBE, without dispersion, has the same sign as r²SCAN+rVV10."}], "states": {"about": "All of these are r²SCAN+rVV10's, unless a key names another method. An atom's number is its place in the cell, and a bonded neighbour is any atom within about 1.3 times the sum of the covalent radii, which at a saddle can be a mere contact. Atoms' moments are Hirshfeld's. A slab's gap and edges are those of the whole thin slab at its k-points, surface states and underside included, so they aren't the material's own. Those points omit Γ, so they can overstate even the slab's gap, and serve only to compare states. The dipole is the whole cell's, and is positive where its positive end is on top.", "each": [{"state": "the surface before", "formula": "Si₄₈C₄₈H₂₃Cl", "forms_relaxed_by_dft": 2, "bonded_neighbours_Å": {"Si5": "C18 1.87, C19 1.87, C15 1.87, Cl120 2.07", "Cl120": "Si5 2.07"}, "bader_charges_e": {"Si5": 2.92, "Cl120": -0.78}, "gap_eV": {"r²SCAN+rVV10": 3.15, "HSE06-D3(BJ)": 3.75}, "band_edges_from_the_vacuum_eV": {"r²SCAN+rVV10": {"highest_filled": -6.33, "lowest_empty": -3.18}, "HSE06-D3(BJ)": {"highest_filled": -6.72, "lowest_empty": -2.96}}, "dipole_e_Å": -1.07, "positions_Å": "Si5 1.78 3.08 15.22; C15 0.89 1.54 14.64; C18 3.55 3.08 14.64; C19 0.89 4.61 14.64; Cl120 1.77 3.07 17.30"}, {"state": "the surface after", "formula": "Si₄₈C₄₈H₂₃", "forms_relaxed_by_dft": 2, "bonded_neighbours_Å": {"Si5": "C18 1.88, C19 1.88, C15 1.88"}, "bader_charges_e": {"Si5": 2.16}, "moments_muB": {"cell": 1.0, "Si5": 0.59}, "gap_eV": {"r²SCAN+rVV10": 1.76, "HSE06-D3(BJ)": 2.19}, "band_edges_from_the_vacuum_eV": {"r²SCAN+rVV10": {"highest_filled": -5.33, "lowest_empty": -3.57}, "HSE06-D3(BJ)": {"highest_filled": -5.57, "lowest_empty": -3.38}}, "dipole_e_Å": -1.0, "positions_Å": "Si5 1.78 3.07 15.22; C15 0.88 1.53 14.63; C18 3.56 3.07 14.63; C19 0.88 4.62 14.63"}, {"state": "Cl in the gas", "formula": "Cl", "bonded_neighbours_Å": {"Cl1": "none"}, "bader_charges_e": {"Cl1": 0.0}, "moments_muB": {"molecule": 1.0, "Cl1": 1.0}}]}, "run_times": ["relaxations with the learned potential PET-MAD and D3(BJ), 2 runs (119 to 120 atoms): 20 to 28 s each on 8 vCPUs (Intel Xeon).", "r²SCAN+rVV10 relaxation in our DFT code, with the learned potential PET-MAD choosing the steps, 4 runs (119 to 120 atoms): 32 to 149 s each on 16 vCPUs (AMD EPYC).", "r²SCAN+rVV10 single point in our DFT code, with a search for lower electronic states, 4 runs (119 to 120 atoms): 60 to 93 s each on 16 vCPUs (AMD EPYC, Intel Xeon).", "rev-vdW-DF2 single point in our DFT code, with a search for lower electronic states, 2 runs (119 to 120 atoms): 34 to 53 s each on 16 vCPUs (AMD EPYC).", "RPBE single point in our DFT code, with a search for lower electronic states, 2 runs (119 to 120 atoms): 31 to 67 s each on 16 vCPUs (AMD EPYC).", "HSE06-D3(BJ) single point in our DFT code, with a search for lower electronic states, 2 runs (119 to 120 atoms): 13 to 16 s each on one H200.", "ωB97M-V single point in our DFT code, with a search for lower electronic states, 2 runs (119 to 120 atoms): 38 to 44 s each on one H200.", "r²SCAN+rVV10 relaxation of a molecule in our DFT code, with the learned potential PET-MAD choosing the steps (1 atoms): 79 s on 8 vCPUs (AMD EPYC).", "r²SCAN+rVV10 single point of a molecule in our DFT code, with a search for lower electronic states (1 atoms): 112 s on 8 vCPUs (AMD EPYC).", "rev-vdW-DF2 single point of a molecule in our DFT code, with a search for lower electronic states (1 atoms): 89 s on 8 vCPUs (AMD EPYC).", "RPBE single point of a molecule in our DFT code, with a search for lower electronic states (1 atoms): 29 s on 8 vCPUs (AMD EPYC).", "HSE06-D3(BJ) single point of a molecule in our DFT code, with a search for lower electronic states (1 atoms): 28 s on 8 vCPUs (AMD EPYC).", "ωB97M-V single point of a molecule in our DFT code, with a search for lower electronic states (1 atoms): 81 s on 8 vCPUs (AMD EPYC)."]}